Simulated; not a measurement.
{"material": "Ge/Zn₀.₈₁₂₅Cd₀.₀₆₂₅Mg₀.₁₂₅Se on Ge(110)", "family": "junctions between semiconductors of different families", "design": {"substrate": "Ge", "face": "110", "first": "Ge", "second": "Zn0.8125Cd0.0625Mg0.125Se"}, "junction": "Ge/Zn₀.₈₁₂₅Cd₀.₀₆₂₅Mg₀.₁₂₅Se on Ge(110)", "substrate": "Ge", "face": "110", "method": "VASP. Each layer is strained to the substrate's lattice and relaxed in r²SCAN+rVV10. Its band edges are HSE06's, plus the shift that spin–orbit coupling gives the valence edge in r²SCAN. A superlattice of the two, relaxed in r²SCAN, lines them up. An alloy's conduction edge is the centre of its lowest unfolded valley. Its valence edge comes from the centre of its cell's three top levels, split again by the standard three-band formula, with its parents' calculated splitting under this strain and the cell's own strength of spin–orbit coupling.", "check_against_measurements": {"summary": "Against 14 measured junctions between families, the barrier for holes missed by 0.38 eV on average and by up to 0.75. Ten have germanium or its tin alloy as one side, six of them from one laboratory, and all ten steps came out too large in size. Only two join a III–V to a II–VI, and both came out about 0.2 eV too small. The other two, with silicon and copper chloride, came out 0.6 eV too small, and silicon-rich layers were left out of these rules after that was seen. Ten were measured on (001), where the offset depends on the interface's make-up, and all were calculated on (110). Barriers for electrons missed by 0.34 on average, their changes were no better than predicting none, and the gaps weren't scored.", "properties": {"barrier for holes": {"bar": "missed, with values 0.38 eV off on average against a bar of 0.34, though its error in a change is 0.17 where predicting no change has 0.49", "least_change_taken_as_resolved": "0.65 eV"}}, "failed": {"barrier for electrons": "an error in a change of 0.34 eV, against a bar of 0.17 and 0.33 for predicting no change"}}, "limits": "The atoms are at rest and the interfaces abrupt. Each layer is taken as coherent and uniform, whether or not it could be grown so. This method's gaps are mostly too small, by up to about 0.3 eV in cubic III–V compounds, 0.5 in cubic II–VI ones and 0.9 in ZnO, so it can close a narrow gap that is really open. Real interfaces between families mix and dope each other, which is left out. Against the centre of the top levels in cells of 256 atoms, in r²SCAN without spin–orbit coupling, an alloy's valence edge was mostly within 0.04 eV, but up to 0.12 too low in alloys of very unlike anions, whose highest, partly localised level lay up to 0.18 above it. The small cell also mixes the valleys, so the conduction edge can lie 0.3 eV above the cell's lowest level, and is then uncertain by about 0.1.", "definition": "A barrier is the step in energy that a carrier meets in passing from the first layer into the second, as the mean of the superlattice's two interfaces. For electrons it is the second layer's conduction edge less the first's, and for holes the first layer's valence edge less the second's.", "barriers_eV": {"HSE06": {"electrons": 0.029, "holes": 1.608}, "HSE06 with spin–orbit coupling": {"electrons": 0.029, "holes": 1.596}}, "alignment_as_calculated": "of type I, with both carriers in the first layer, though its smaller barrier is near enough to zero for the method's error to change the type", "first_layer": {"material": "Ge", "cell": "four atoms", "unstrained_a_by_Vegards_law_A": 5.65, "mean_strain_in_plane_percent": 0.0, "strain_along_growth_axis_percent": -0.0, "mean_tensile_stress_in_plane_GPa": -0.1, "mean_bond_lengths_A": {"Ge–Ge": 2.447}, "band_gap_eV": {"HSE06": 0.812, "HSE06 with spin–orbit coupling": 0.716}, "HSE06_valleys_above_conduction_edge_eV": {"L": [-0.0, -0.0, 0.0, 0.0], "Γ": [0.09], "Δ": [0.24, 0.24, 0.24], "X": [0.44, 0.44, 0.44]}, "r2SCAN_splitting_of_top_two_valence_bands_eV": 0.0, "structure_before_relaxing": {"cell_A": [[3.995, 0.0, 0.0], [0.0, 5.65, 0.0], [0.0, 0.0, 3.995]], "symbols": ["Ge", "Ge", "Ge", "Ge"], "positions_A": [[0.0, 0.0, 0.999], [0.0, 1.412, 2.996], [1.998, 2.825, 2.996], [1.998, 4.238, 0.999]]}, "structure_after_relaxing": {"cell_A": [[3.995, 0.0, 0.0], [0.0, 5.65, 0.0], [0.0, 0.0, 3.995]], "symbols": ["Ge", "Ge", "Ge", "Ge"], "positions_A": [[0.0, 0.0, 0.999], [0.0, 1.412, 2.996], [1.998, 2.825, 2.996], [1.998, 4.238, 0.999]]}}, "second_layer": {"material": "Zn0.8125Cd0.0625Mg0.125Se", "cell": "one special quasirandom structure of 32 atoms", "unstrained_a_by_Vegards_law_A": 5.712, "mean_strain_in_plane_percent": -1.09, "strain_along_growth_axis_percent": 0.94, "mean_tensile_stress_in_plane_GPa": -1.2, "mean_bond_lengths_A": {"Cd–Se": 2.601, "Mg–Se": 2.531, "Zn–Se": 2.444}, "band_gap_eV": {"HSE06": 2.45, "HSE06 with spin–orbit coupling": 2.341}, "HSE06_valleys_above_conduction_edge_eV": {"Γ": [0.0], "L": [1.34, 1.34, 1.19, 1.19], "X": [1.36, 1.34, 1.26], "Δ": [1.49, 1.48, 1.39]}, "splitting_of_top_two_valence_bands_from_its_parents_under_this_strain_eV": 0.071, "small_cells_own_highest_level_above_the_valence_edge_eV": -0.003, "structure_before_relaxing": {"cell_A": [[7.99, 0.0, 0.0], [0.0, 11.3, 0.0], [0.0, 0.0, 8.131]], "symbols": ["Zn", "Se", "Zn", "Se", "Zn", "Se", "Cd", "Se", "Zn", "Se", "Zn", "Se", "Zn", "Se", "Mg", "Se", "Zn", "Se", "Zn", "Se", "Mg", "Se", "Zn", "Se", "Zn", "Se", "Zn", "Se", "Zn", "Se", "Zn", "Se"], "positions_A": [[0.0, 0.0, 1.016], [0.0, 1.412, 3.049], [1.998, 2.825, 3.049], [1.998, 4.238, 1.016], [0.0, 0.0, 5.082], [0.0, 1.412, 7.115], [1.998, 2.825, 7.115], [1.998, 4.238, 5.082], [0.0, 5.65, 1.016], [0.0, 7.062, 3.049], [1.998, 8.475, 3.049], [1.998, 9.888, 1.016], [0.0, 5.65, 5.082], [0.0, 7.062, 7.115], [1.998, 8.475, 7.115], [1.998, 9.888, 5.082], [3.995, 0.0, 1.016], [3.995, 1.412, 3.049], [5.993, 2.825, 3.049], [5.993, 4.238, 1.016], [3.995, 0.0, 5.082], [3.995, 1.412, 7.115], [5.993, 2.825, 7.115], [5.993, 4.238, 5.082], [3.995, 5.65, 1.016], [3.995, 7.062, 3.049], [5.993, 8.475, 3.049], [5.993, 9.888, 1.016], [3.995, 5.65, 5.082], [3.995, 7.062, 7.115], [5.993, 8.475, 7.115], [5.993, 9.888, 5.082]]}, "structure_after_relaxing": {"cell_A": [[7.99, 0.0, 0.0], [0.0, 11.3, 0.0], [0.0, 0.0, 8.154]], "symbols": ["Zn", "Se", "Zn", "Se", "Zn", "Se", "Cd", "Se", "Zn", "Se", "Zn", "Se", "Zn", "Se", "Mg", "Se", "Zn", "Se", "Zn", "Se", "Mg", "Se", "Zn", "Se", "Zn", "Se", "Zn", "Se", "Zn", "Se", "Zn", "Se"], "positions_A": [[-0.029, -0.003, 1.052], [-0.014, 1.416, 3.059], [1.975, 2.847, 3.042], [1.993, 4.342, 1.128], [-0.032, -0.008, 5.064], [-0.099, 1.304, 7.134], [1.985, 2.863, 7.144], [1.997, 4.321, 4.984], [-0.032, 5.674, 1.044], [-0.014, 7.06, 3.052], [1.981, 8.472, 3.042], [1.998, 9.93, 1.079], [-0.034, 5.664, 5.068], [-0.044, 6.981, 7.137], [1.994, 8.478, 7.141], [1.945, 9.878, 5.032], [4.023, 0.001, 1.056], [3.997, 1.479, 2.995], [6.005, 2.857, 3.046], [6.001, 4.231, 1.026], [4.021, 0.012, 5.059], [4.101, 1.357, 7.195], [6.011, 2.852, 7.151], [5.993, 4.209, 5.093], [4.029, 5.675, 1.049], [4.004, 7.08, 3.058], [6.004, 8.471, 3.05], [5.992, 9.847, 1.031], [4.028, 5.668, 5.068], [4.051, 6.995, 7.135], [6.01, 8.451, 7.15], [6.041, 9.796, 5.095]]}}, "superlattice_before_relaxing": {"cell_A": [[7.99, 0.0, 0.0], [0.0, 11.3, 0.0], [0.0, 0.0, 32.288]], "symbols": ["Ge", "Ge", "Ge", "Ge", "Ge", "Ge", "Ge", "Ge", "Ge", "Ge", "Ge", "Ge", "Ge", "Ge", "Ge", "Ge", "Ge", "Ge", "Ge", "Ge", "Ge", "Ge", "Ge", "Ge", "Ge", "Ge", "Ge", "Ge", "Ge", "Ge", "Ge", "Ge", "Ge", "Ge", "Ge", "Ge", "Ge", "Ge", "Ge", "Ge", "Ge", "Ge", "Ge", "Ge", "Ge", "Ge", "Ge", "Ge", "Ge", "Ge", "Ge", "Ge", "Ge", "Ge", "Ge", "Ge", "Ge", "Ge", "Ge", "Ge", "Ge", "Ge", "Ge", "Ge", "Zn", "Se", "Zn", "Se", "Zn", "Se", "Cd", "Se", "Zn", "Se", "Zn", "Se", "Zn", "Se", "Mg", "Se", "Zn", "Se", "Zn", "Se", "Mg", "Se", "Zn", "Se", "Zn", "Se", "Zn", "Se", "Zn", "Se", "Zn", "Se", "Zn", "Se", "Zn", "Se", "Zn", "Se", "Cd", "Se", "Zn", "Se", "Zn", "Se", "Zn", "Se", "Mg", "Se", "Zn", "Se", "Zn", "Se", "Mg", "Se", "Zn", "Se", "Zn", "Se", "Zn", "Se", "Zn", "Se", "Zn", "Se"], "positions_A": [[7.99, 0.0, 0.999], [7.99, 1.412, 2.996], [1.998, 2.825, 2.996], [1.998, 4.238, 0.999], [7.99, 0.0, 4.994], [7.99, 1.412, 6.992], [1.998, 2.825, 6.992], [1.998, 4.238, 4.994], [7.99, 0.0, 8.989], [7.99, 1.412, 10.987], [1.998, 2.825, 10.987], [1.998, 4.238, 8.989], [7.99, 0.0, 12.984], [7.99, 1.412, 14.982], [1.998, 2.825, 14.982], [1.998, 4.238, 12.984], [7.99, 5.65, 0.999], [7.99, 7.062, 2.996], [1.998, 8.475, 2.996], [1.998, 9.888, 0.999], [7.99, 5.65, 4.994], [7.99, 7.062, 6.992], [1.998, 8.475, 6.992], [1.998, 9.888, 4.994], [7.99, 5.65, 8.989], [7.99, 7.062, 10.987], [1.998, 8.475, 10.987], [1.998, 9.888, 8.989], [7.99, 5.65, 12.984], [7.99, 7.062, 14.982], [1.998, 8.475, 14.982], [1.998, 9.888, 12.984], [3.995, 0.0, 0.999], [3.995, 1.412, 2.996], [5.993, 2.825, 2.996], [5.993, 4.238, 0.999], [3.995, 0.0, 4.994], [3.995, 1.412, 6.992], [5.993, 2.825, 6.992], [5.993, 4.238, 4.994], [3.995, 0.0, 8.989], [3.995, 1.412, 10.987], [5.993, 2.825, 10.987], [5.993, 4.238, 8.989], [3.995, 0.0, 12.984], [3.995, 1.412, 14.982], [5.993, 2.825, 14.982], [5.993, 4.238, 12.984], [3.995, 5.65, 0.999], [3.995, 7.062, 2.996], [5.993, 8.475, 2.996], [5.993, 9.888, 0.999], [3.995, 5.65, 4.994], [3.995, 7.062, 6.992], [5.993, 8.475, 6.992], [5.993, 9.888, 4.994], [3.995, 5.65, 8.989], [3.995, 7.062, 10.987], [5.993, 8.475, 10.987], [5.993, 9.888, 8.989], [3.995, 5.65, 12.984], [3.995, 7.062, 14.982], [5.993, 8.475, 14.982], [5.993, 9.888, 12.984], [7.962, 11.297, 17.033], [7.977, 1.416, 19.039], [1.975, 2.847, 19.023], [1.993, 4.342, 17.108], [7.959, 11.292, 21.045], [7.891, 1.304, 23.114], [1.985, 2.863, 23.124], [1.997, 4.321, 20.965], [7.958, 5.674, 17.025], [7.976, 7.06, 19.032], [1.981, 8.472, 19.023], [1.998, 9.93, 17.06], [7.957, 5.664, 21.049], [7.946, 6.981, 23.118], [1.994, 8.478, 23.122], [1.945, 9.878, 21.013], [4.023, 0.001, 17.036], [3.997, 1.479, 18.976], [6.005, 2.857, 19.026], [6.001, 4.231, 17.006], [4.021, 0.012, 21.04], [4.101, 1.357, 23.176], [6.011, 2.852, 23.131], [5.993, 4.209, 21.074], [4.029, 5.675, 17.029], [4.004, 7.08, 19.039], [6.004, 8.471, 19.031], [5.992, 9.847, 17.012], [4.028, 5.668, 21.048], [4.051, 6.995, 23.115], [6.01, 8.451, 23.131], [6.041, 9.796, 21.076], [7.962, 11.297, 25.186], [7.977, 1.416, 27.193], [1.975, 2.847, 27.176], [1.993, 4.342, 25.262], [7.959, 11.292, 29.198], [7.891, 1.304, 31.268], [1.985, 2.863, 31.278], [1.997, 4.321, 29.118], [7.958, 5.674, 25.179], [7.976, 7.06, 27.186], [1.981, 8.472, 27.176], [1.998, 9.93, 25.213], [7.957, 5.664, 29.203], [7.946, 6.981, 31.272], [1.994, 8.478, 31.276], [1.945, 9.878, 29.166], [4.023, 0.001, 25.19], [3.997, 1.479, 27.129], [6.005, 2.857, 27.18], [6.001, 4.231, 25.16], [4.021, 0.012, 29.193], [4.101, 1.357, 31.329], [6.011, 2.852, 31.285], [5.993, 4.209, 29.227], [4.029, 5.675, 25.183], [4.004, 7.08, 27.193], [6.004, 8.471, 27.185], [5.992, 9.847, 25.166], [4.028, 5.668, 29.202], [4.051, 6.995, 31.269], [6.01, 8.451, 31.285], [6.041, 9.796, 29.23]]}, "superlattice_after_relaxing": {"cell_A": [[7.99, 0.0, 0.0], [0.0, 11.3, 0.0], [0.0, 0.0, 32.288]], "symbols": ["Ge", "Ge", "Ge", "Ge", "Ge", "Ge", "Ge", "Ge", "Ge", "Ge", "Ge", "Ge", "Ge", "Ge", "Ge", "Ge", "Ge", "Ge", "Ge", "Ge", "Ge", "Ge", "Ge", "Ge", "Ge", "Ge", "Ge", "Ge", "Ge", "Ge", "Ge", "Ge", "Ge", "Ge", "Ge", "Ge", "Ge", "Ge", "Ge", "Ge", "Ge", "Ge", "Ge", "Ge", "Ge", "Ge", "Ge", "Ge", "Ge", "Ge", "Ge", "Ge", "Ge", "Ge", "Ge", "Ge", "Ge", "Ge", "Ge", "Ge", "Ge", "Ge", "Ge", "Ge", "Zn", "Se", "Zn", "Se", "Zn", "Se", "Cd", "Se", "Zn", "Se", "Zn", "Se", "Zn", "Se", "Mg", "Se", "Zn", "Se", "Zn", "Se", "Mg", "Se", "Zn", "Se", "Zn", "Se", "Zn", "Se", "Zn", "Se", "Zn", "Se", "Zn", "Se", "Zn", "Se", "Zn", "Se", "Cd", "Se", "Zn", "Se", "Zn", "Se", "Zn", "Se", "Mg", "Se", "Zn", "Se", "Zn", "Se", "Mg", "Se", "Zn", "Se", "Zn", "Se", "Zn", "Se", "Zn", "Se", "Zn", "Se"], "positions_A": [[7.992, 0.014, 1.108], [7.994, 1.592, 2.994], [2.008, 2.997, 3.05], [2.004, 4.371, 1.046], [8.003, 0.165, 4.997], [7.994, 1.578, 7.001], [1.999, 2.99, 7.045], [2.004, 4.39, 5.049], [7.987, 0.163, 9.0], [7.983, 1.573, 10.998], [1.99, 2.988, 11.025], [1.994, 4.406, 9.032], [7.979, 0.182, 13.005], [7.98, 1.468, 15.08], [1.986, 2.862, 14.899], [1.987, 4.423, 13.013], [7.97, 5.701, 1.148], [7.995, 7.269, 3.026], [2.008, 8.675, 3.012], [2.011, 9.946, 0.927], [8.003, 5.81, 5.003], [7.994, 7.227, 7.001], [2.0, 8.639, 7.029], [2.005, 10.046, 5.031], [7.987, 5.816, 9.0], [7.983, 7.224, 10.995], [1.991, 8.636, 11.024], [1.995, 10.052, 9.025], [7.979, 5.835, 13.0], [7.978, 7.129, 15.068], [1.987, 8.52, 14.909], [1.988, 10.073, 13.013], [4.015, 0.015, 1.146], [4.012, 1.592, 3.018], [6.002, 3.002, 3.037], [6.011, 4.268, 0.954], [3.996, 0.167, 5.013], [3.997, 1.58, 7.008], [5.996, 2.99, 7.026], [6.0, 4.406, 5.031], [3.994, 0.163, 8.999], [3.988, 1.577, 10.99], [5.987, 2.987, 11.024], [5.991, 4.402, 9.025], [3.986, 0.183, 12.988], [3.982, 1.466, 15.057], [5.981, 2.861, 14.911], [5.983, 4.421, 13.018], [4.038, 5.695, 1.126], [4.009, 7.261, 3.014], [6.001, 8.665, 3.051], [6.002, 9.908, 0.959], [3.996, 5.809, 4.999], [3.997, 7.227, 7.0], [5.995, 8.639, 7.027], [5.999, 10.066, 5.042], [3.994, 5.815, 9.0], [3.989, 7.223, 10.999], [5.986, 8.635, 11.026], [5.99, 10.049, 9.026], [3.985, 5.834, 13.006], [3.983, 7.122, 15.081], [5.979, 8.52, 14.912], [5.981, 10.072, 13.014], [7.978, 11.296, 16.97], [7.978, 1.266, 19.085], [1.974, 2.684, 18.988], [1.983, 4.158, 17.011], [7.958, 11.128, 21.061], [7.896, 1.148, 23.112], [1.991, 2.708, 23.058], [1.998, 4.184, 20.91], [7.977, 5.636, 16.932], [7.977, 6.887, 19.043], [1.975, 8.291, 18.998], [1.986, 9.801, 17.04], [7.955, 5.519, 21.063], [7.949, 6.834, 23.118], [1.993, 8.323, 23.081], [1.945, 9.72, 20.974], [3.984, -0.009, 16.933], [3.991, 1.324, 19.002], [6.001, 2.692, 19.028], [5.986, 4.16, 17.037], [4.019, -0.157, 21.04], [4.103, 1.194, 23.16], [6.012, 2.688, 23.098], [5.992, 4.065, 21.061], [3.986, 5.64, 16.961], [3.998, 6.918, 19.062], [6.004, 8.297, 19.004], [5.983, 9.81, 17.045], [4.03, 5.524, 21.066], [4.047, 6.849, 23.118], [6.01, 8.295, 23.096], [6.038, 9.636, 21.043], [7.965, 11.132, 25.171], [7.982, 1.253, 27.169], [1.983, 2.678, 27.121], [1.997, 4.173, 25.208], [7.958, 11.109, 29.158], [7.902, 1.206, 31.203], [1.983, 2.841, 31.329], [2.001, 4.145, 29.054], [7.962, 5.51, 25.165], [7.981, 6.898, 27.167], [1.986, 8.303, 27.118], [2.001, 9.765, 25.165], [7.958, 5.47, 29.16], [7.923, 6.862, 31.225], [1.995, 8.344, 31.202], [1.953, 9.717, 29.09], [4.024, -0.162, 25.174], [4.002, 1.305, 27.121], [6.008, 2.687, 27.127], [6.003, 4.071, 25.122], [4.026, -0.162, 29.184], [4.103, 1.263, 31.298], [6.024, 2.818, 31.331], [5.995, 4.032, 29.165], [4.03, 5.512, 25.168], [4.01, 6.918, 27.172], [6.008, 8.309, 27.133], [5.994, 9.688, 25.126], [4.033, 5.474, 29.155], [4.078, 6.879, 31.21], [6.014, 8.443, 31.338], [6.04, 9.631, 29.169]]}, "run_times": ["r²SCAN+rVV10 relaxation of a strained layer in VASP, 2 runs (4 to 32 atoms): 65 to 1,873 s each on 16 vCPUs (Intel Xeon).", "r²SCAN and HSE06 levels of a strained layer in VASP, 2 runs (4 to 32 atoms): 246 to 1,385 s each on 16 vCPUs (AMD EPYC, Intel Xeon).", "r²SCAN levels of a strained layer, without and with spin–orbit coupling, in VASP, 2 runs (4 to 32 atoms): 62 to 814 s each on 16 vCPUs (AMD EPYC, Intel Xeon).", "r²SCAN relaxation of the superlattice in VASP (128 atoms): 3,428 s on 60 vCPUs (AMD EPYC)."]}